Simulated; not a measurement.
{"material": "amorphous Si₉₃Al₇ oxynitride with 62% N", "family": "silicate glasses and oxynitrides", "design": {"base": "Si", "second": "Al", "second_percent": 7, "third": null, "third_percent": 0, "fourth": null, "fourth_percent": 0, "nitrogen": 62}, "nominal_atomic_percent": {"Al": 2.8, "N": 37.2, "O": 22.8, "Si": 37.2}, "method": "One cell of this glass, which learned potentials quenched from the melt and DFT then relaxed. One cell's values scatter about the glass's. Springs kept the hot anions from pairing. So fast a quench leaves more disorder than a real glass has, and the composition may really crystallise or unmix. VASP then calculated the cells in r²SCAN+rVV10 at one k-point, without spin. A cell counts as relaxed if no force is over 0.15 eV/Å. A learned potential proposes how the ions follow a strain or a field, and directions in which it slides are pinned. That can leave one cell's modulus a fifth too high. The moduli are Voigt's averages, an upper bound. Neighbours are counted within 1.32 times the cation's usual distance to its three nearest anions, and their means are over the cations. The mean bond length averages each kind of bond's median. The formation energy is from the elements' crystals and molecules, whose runs had their own cutoff and k-meshes, with no correction. The electrons' responses are plain r²SCAN's. The spectrum is of independent electrons on a finer mesh, with the empty bands raised by HSE06's shift. Tauc's line is fitted where α is 30,000 to 200,000 per cm, and no gap is given where it ends well below the cells' lowest transitions. The index is at 633 nm, from ε∞ in a finite field, with that spectrum's dispersion.", "check_against_measurements": {"summary": "Against measurements on dense films and bulk glasses of oxides and oxynitrides, this method's mean error, and its root-mean-square error in a change, were: density 1% low and 5% (45 cases); Young's modulus 18% low and 21% (29 cases); index 1% high and 3% (34 cases); dielectric constant κ 3% low and 37% (76 cases); Tauc gap 13% low and 23% (31 cases, and 1 with no value). Over amorphous materials of all sorts, they were 1% high and 2% for 50 bond lengths, and 1% high and 13% for 53 coordination numbers. No formation energy or thermal conductivity was compared.", "properties": {"density": {"bar": "met", "least_change_taken_as_resolved": "12%"}, "Young's modulus": {"bar": "missed, with an error in a change of 21% (23% among films), against a bar of 11% and 64% for predicting no change", "least_change_taken_as_resolved": "26%"}, "refractive index": {"bar": "missed, with an error in a change of 4.1% among films, against a bar of 3.5% and 19% for predicting no change", "least_change_taken_as_resolved": "7%"}, "dielectric constant κ": {"bar": "missed, with an error in a change of 37% (45% among films), against a bar of 15% and 90% for predicting no change", "least_change_taken_as_resolved": "45%"}, "Tauc gap": {"bar": "missed, with an error in a change of 23%, against a bar of 9% and 39% for predicting no change", "least_change_taken_as_resolved": "26%"}, "mean bond length": {"bar": "missed, with an error in a change of 2.7% among films, against a bar of 2% and 22% for predicting no change", "least_change_taken_as_resolved": "4%"}, "mean coordination number": {"bar": "missed, with an error in a change of 13% (15% among films), against a bar of 10% and 69% for predicting no change", "least_change_taken_as_resolved": "17%"}}}, "atoms_in_the_cell": {"Al": 3, "N": 37, "O": 23, "Si": 37}, "density_g_per_cm3": 2.891, "youngs_modulus_gpa": 194.369, "mean_coordination": 4.05, "mean_bond_length_angstrom": 1.718, "formation_energy_ev_per_atom": -1.699, "static_dielectric_constant": 7.094, "refractive_index": 1.848, "tauc_gap_ev": 5.418, "bulk_modulus_gpa": 122.669, "shear_modulus_gpa": 78.633, "electronic_dielectric_constant": 3.341, "hse06_gap_between_levels_at_gamma_ev": 5.118, "failures": [], "structure_from_the_learned_potential": {"cubic_cell_side_angstrom": 10.498, "positions_angstrom": {"Al": [[1.245, 7.048, 4.842], [7.261, 7.934, 1.721], [8.353, 1.465, 7.267]], "N": [[3.752, 9.674, 0.071], [10.353, 7.759, 10.359], [10.015, 5.404, 1.395], [2.642, 4.225, 5.801], [3.665, 2.984, 3.668], [4.95, 0.95, 2.253], [9.335, 10.017, 10.068], [10.123, 1.725, 0.925], [7.975, 3.57, 1.346], [7.292, 6.217, 0.711], [6.085, 9.16, 0.896], [1.666, 7.051, 1.957], [1.288, 0.949, 9.914], [1.03, 2.567, 5.09], [8.927, 8.806, 2.16], [6.498, 7.548, 3.45], [2.38, 9.331, 8.289], [9.028, 4.981, 9.196], [5.919, 4.89, 2.535], [8.551, 9.162, 4.803], [2.936, 6.418, 4.327], [1.504, 4.437, 2.983], [4.695, 5.097, 9.89], [4.773, 7.74, 8.765], [10.436, 0.523, 3.728], [5.201, 5.069, 4.917], [9.894, 8.981, 7.56], [6.456, 2.7, 3.729], [2.88, 0.464, 4.267], [7.826, 5.126, 4.299], [8.065, 0.902, 2.665], [9.466, 3.22, 3.334], [1.016, 9.715, 1.479], [8.65, 6.75, 6.646], [9.386, 2.124, 8.619], [1.207, 3.243, 8.085], [10.338, 5.875, 4.442]], "O": [[1.378, 8.732, 3.918], [1.84, 5.841, 10.15], [4.759, 7.082, 0.906], [2.318, 1.552, 1.92], [5.094, 10.158, 8.16], [3.43, 1.477, 9.091], [8.052, 7.708, 8.93], [7.638, 10.269, 7.159], [9.488, 4.276, 6.668], [6.218, 10.152, 4.0], [3.784, 9.301, 6.166], [1.405, 7.567, 6.469], [8.954, 1.754, 5.687], [3.595, 9.089, 2.502], [6.658, 8.323, 6.118], [3.531, 5.125, 1.66], [2.496, 3.434, 10.487], [4.032, 5.977, 7.156], [1.087, 10.194, 6.061], [6.721, 1.935, 7.714], [5.22, 0.899, 5.907], [6.561, 5.693, 8.093], [2.886, 1.569, 6.678]], "Si": [[4.687, 9.929, 1.528], [2.052, 8.65, 2.345], [2.546, 5.809, 2.779], [3.125, 4.916, 0.075], [8.908, 2.246, 1.939], [6.091, 0.549, 7.255], [9.427, 8.571, 9.123], [7.532, 3.929, 3.059], [5.134, 3.792, 3.748], [9.009, 10.027, 3.389], [1.911, 2.881, 6.56], [8.553, 5.03, 0.483], [9.996, 9.088, 0.913], [6.441, 1.069, 3.189], [9.94, 1.086, 9.808], [10.352, 4.826, 3.043], [3.506, 1.443, 3.01], [4.929, 8.352, 10.363], [8.38, 8.64, 6.481], [2.761, 10.493, 9.469], [8.094, 6.21, 8.201], [4.038, 8.946, 7.754], [9.065, 5.527, 5.534], [6.853, 8.765, 4.563], [2.118, 2.425, 9.315], [10.021, 2.043, 4.559], [0.673, 6.48, 0.626], [9.895, 3.748, 8.194], [5.641, 5.688, 0.9], [5.026, 6.056, 8.45], [3.674, 0.433, 5.787], [2.152, 3.587, 4.279], [1.304, 10.319, 4.485], [1.082, 0.888, 1.196], [3.718, 5.514, 5.623], [1.068, 8.976, 7.154], [6.348, 5.965, 3.951]]}}, "structure_relaxed_by_dft": {"cubic_cell_side_angstrom": 10.484, "positions_angstrom": {"Al": [[1.246, 7.038, 4.842], [7.252, 7.915, 1.723], [8.322, 1.492, 7.251]], "N": [[3.764, 9.671, 0.068], [10.33, 7.741, 10.336], [10.005, 5.395, 1.387], [2.651, 4.214, 5.802], [3.662, 2.984, 3.665], [4.948, 0.959, 2.248], [9.322, 10.004, 10.055], [10.119, 1.73, 0.916], [7.97, 3.57, 1.341], [7.279, 6.206, 0.718], [6.084, 9.145, 0.898], [1.661, 7.039, 1.947], [1.285, 0.944, 9.884], [1.02, 2.572, 5.096], [8.915, 8.781, 2.162], [6.48, 7.536, 3.447], [2.383, 9.312, 8.281], [9.019, 4.983, 9.185], [5.908, 4.874, 2.535], [8.534, 9.149, 4.799], [2.937, 6.403, 4.32], [1.502, 4.428, 2.977], [4.688, 5.083, 9.876], [4.778, 7.727, 8.765], [10.42, 0.523, 3.723], [5.198, 5.062, 4.921], [9.876, 8.972, 7.553], [6.456, 2.691, 3.731], [2.871, 0.464, 4.26], [7.826, 5.128, 4.285], [8.06, 0.899, 2.653], [9.454, 3.217, 3.327], [1.016, 9.694, 1.469], [8.638, 6.75, 6.641], [9.371, 2.131, 8.601], [1.208, 3.245, 8.081], [10.325, 5.879, 4.435]], "O": [[1.37, 8.711, 3.916], [1.844, 5.837, 10.122], [4.756, 7.066, 0.912], [2.315, 1.538, 1.913], [5.083, 10.151, 8.146], [3.441, 1.489, 9.092], [8.023, 7.708, 8.914], [7.625, 10.268, 7.164], [9.473, 4.277, 6.655], [6.219, 10.126, 3.972], [3.781, 9.266, 6.154], [1.395, 7.544, 6.47], [8.924, 1.752, 5.669], [3.59, 9.083, 2.5], [6.632, 8.322, 6.122], [3.534, 5.118, 1.658], [2.478, 3.429, 0.005], [4.022, 5.991, 7.147], [1.09, 10.172, 6.056], [6.689, 1.961, 7.687], [5.214, 0.883, 5.879], [6.552, 5.679, 8.082], [2.882, 1.551, 6.679]], "Si": [[4.692, 9.923, 1.527], [2.049, 8.636, 2.34], [2.543, 5.803, 2.774], [3.121, 4.904, 0.076], [8.901, 2.243, 1.928], [6.075, 0.559, 7.242], [9.403, 8.564, 9.111], [7.534, 3.919, 3.061], [5.131, 3.779, 3.761], [8.995, 10.011, 3.382], [1.917, 2.875, 6.556], [8.537, 5.026, 0.483], [9.98, 9.068, 0.912], [6.439, 1.069, 3.182], [9.92, 1.086, 9.788], [10.338, 4.829, 3.036], [3.504, 1.446, 3.005], [4.934, 8.339, 10.356], [8.367, 8.638, 6.48], [2.771, 10.482, 9.453], [8.082, 6.205, 8.19], [4.04, 8.923, 7.744], [9.053, 5.53, 5.523], [6.837, 8.745, 4.562], [2.118, 2.425, 9.308], [10.005, 2.038, 4.551], [0.672, 6.468, 0.613], [9.887, 3.756, 8.18], [5.628, 5.665, 0.906], [5.019, 6.044, 8.441], [3.665, 0.416, 5.776], [2.146, 3.585, 4.277], [1.3, 10.303, 4.48], [1.082, 0.88, 1.182], [3.718, 5.507, 5.619], [1.067, 8.956, 7.155], [6.337, 5.956, 3.947]]}}, "run_times": ["melt and quench on the learned potential PET-MAD-S 1.6, 2 runs (100 atoms): 2,916 to 2,940 s each on 4 vCPUs (Intel Xeon).", "r²SCAN+rVV10 relaxation in VASP, 6 runs (100 atoms): 164 to 384 s each on 16 vCPUs (AMD EPYC, Intel Xeon).", "r²SCAN response to a field in VASP, 4 runs (100 atoms): 419 to 897 s each on 16 vCPUs (AMD EPYC, Intel Xeon).", "r²SCAN+rVV10 force constants in VASP, 4 runs (100 atoms): 369 to 629 s each on 16 vCPUs (AMD EPYC, Intel Xeon).", "r²SCAN+rVV10 elastic constants in VASP, 6 runs (100 atoms): 476 to 677 s each on 16 vCPUs (AMD EPYC, Intel Xeon).", "HSE06 levels in VASP, 4 runs (100 atoms): 83 to 130 s each on 16 vCPUs (AMD EPYC, Intel Xeon).", "r²SCAN optical spectrum in VASP, 4 runs (100 atoms): 306 to 553 s each on 16 vCPUs (AMD EPYC, Intel Xeon).", "melt and quench on the learned potential PET-MAD-S 1.6 (with VASP's single points, to correct its pressure), 4 runs (100 atoms): 5,950 to 6,187 s each on 4 vCPUs (AMD EPYC)."]}